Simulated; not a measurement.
{"material": "amorphous Mg₀.₉Ga₀.₁O₁.₀₅ on 4H-SiC", "family": "amorphous insulators on GaN and silicon carbide", "design": {"channel": "4H-SiC", "host": "Mg", "guest": "Ga", "share": 0.1, "nitrogen": 0}, "what": "band alignment of amorphous Mg₀.₉Ga₀.₁O₁.₀₅ on 4H-SiC(0001)", "method": "The line-up is the mean of 3 stacks in r²SCAN, and the insulator's edges are the median of 5 vibrating cells in dielectric-dependent PBE0. All were quenched with the learned potential PET-MAD. The channel's edges are HSE06's, with spin–orbit coupling. The code is our DFT code, but for the channel's lattice and spin–orbit shift and the permittivity, which are VASP's. The interfaces are abrupt, with no interlayer. A stack has a gap if r²SCAN gives it over 0.3 eV at its one k-point. The others are averaged in, and the barriers are unsound if they are the majority. VASP is version 6.6.1, in our patched build r9 for the channel, and its unpatched build for the permittivity. Stacks and cells of the glass are tested by their structures, with limits of our own, and those that fail are left out of the means. A stack fails if no chain of bonds leads through its insulator, if it holds a molecule of N₂, or if it partly crystallised. A cell of the glass fails for either of the last two reasons, and also counts as partly crystallised if neighbouring cations' bond-order vectors q₆ overlap by over 0.5 on average. One with a bond between two anions is also run in r²SCAN on 2×2×2 k-points, and fails unless it has a gap of at least 0.5 eV there. Any that fail several tests are counted under only one. The method's own check against measurements was made without these tests. The optical permittivity is from r²SCAN in VASP.", "check_against_measurements": {"summary": "Barriers for holes were compared with 18 photoemission values from three groups, mostly of simple oxides on GaN. A change of insulator within one group's values was 0.63 eV off, against 1.03 eV for predicting no change, but among the metal oxides alone it was hardly better than predicting no change. Barriers for electrons failed the same check (1.6 eV off, no better than no change), and oxynitrides, the interface's own dipole and the other properties are unchecked.", "properties": {"barrier for holes": {"bar": "missed, with an error in a change of 0.63 eV, where 0.5 was allowed and predicting no change gives 1.03", "least_change_taken_as_resolved": "0.65 eV"}}, "failed": {"barrier for electrons": "an error in a change of 1.63 eV, against a bar of 0.50 and 1.60 for predicting no change"}}, "known_limit": "Against 12 measured cases on GaN and SiC, ten of this method's conduction edges were within about 0.8 eV, as often high as low. MgO's was about 3 eV too low, and that of an oxide of Al and Ti 1.5 eV too high. So a change in the barrier for electrons between insulators was no better than predicting none.", "caveats": ["By our own rule, a cell is partly crystallised if its cations' strongest Bragg peak is over half a perfect crystal's. Glassy ones have 0.15 to 0.4 of it, and some lie between.", "The hybrid's gaps of these glasses can miss those of real films by about 2 eV either way. Silica's is 9.9 eV against a measured 8.9 (Afanas'ev and Stesmans, 2000), and MgO's barriers on GaN are 2.3 eV for holes and 0.1 for electrons, against a measured 1.2 and 2.8 (Supardan and colleagues, 2019)."], "percent_of_stacks_with_a_gap": null, "channel_gap_ev": 3.137, "values": {"electron_barrier_ev": null, "hole_barrier_ev": null, "insulator_gap_ev": 5.548, "density_g_cm3": 3.162, "optical_permittivity": 2.949}, "standard_errors_of_sampling": {"electron_barrier_ev": null, "hole_barrier_ev": null, "insulator_gap_ev": 0.044, "density_g_cm3": 0.024, "optical_permittivity": 0.006}, "tests_of_the_structures": {"stacks": {"calculated": 10, "passed": 3, "partly_crystallised": 7}, "cells_of_the_glass": {"calculated": 6, "passed": 5, "partly_crystallised": 1}}, "definitions": "The barrier for holes is the channel's valence edge less the insulator's, and that for electrons is the insulator's conduction edge less the channel's. By our own rule, the glass's valence edge passes over one filled level for every 20 anions, which in oxides usually puts it 0.2 to 0.7 eV under the highest, and with nitrogen can put it further. Its conduction edge passes over up to as many empty levels that are spread over fewer than ten atoms.", "notes_on_the_results": {"why_null": "On GaN, this method put the conduction edge about 3 eV too low for MgO, and 1.5 eV too high for an oxide of Al and Ti, so it gives no barrier for electrons for insulators like those. Values of percent_of_stacks_with_a_gap and hole_barrier_ev that aren't known to be sound are left out."}, "run_times": ["r²SCAN and HSE06 on the channel's crystal in our DFT code (8 atoms): 8 s on 16 vCPUs (Intel Xeon).", "melt, quench and vibrations of the glass with PET-MAD, 6 runs (131 atoms): 2,876 to 3,607 s each on 4 vCPUs (AMD EPYC).", "r²SCAN relaxation of the glass in our DFT code, 6 runs (131 atoms): 133 to 671 s each on 16 vCPUs (AMD EPYC, Intel Xeon).", "levels of the glass in our DFT code, once with HSE06 and twice with dielectric-dependent PBE0, 6 runs (131 atoms): 381 to 1,175 s each on 16 vCPUs (AMD EPYC).", "melt and quench of the insulator on the channel with PET-MAD, 10 runs (303 atoms): 1,230 to 1,816 s each on 16 vCPUs (AMD EPYC, Intel Xeon).", "r²SCAN relaxation of the stack in our DFT code, 10 runs (399 atoms): 171 to 606 s each on 16 vCPUs (Intel Xeon)."]}